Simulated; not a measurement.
{"formula": "CHN5O2", "space_group": "P2_1", "property": "refractive index and optical absorption", "method": {"name": "r²SCAN+rVV10 by independent particles, moved to HSE06's gap, without excitons, local fields, phonons or spin–orbit coupling", "program": "dft", "known_error": "In our tests on three crystals of molecules or rare-gas atoms the refractive index was 6 to 9% too high, partly because their relaxed cells are denser than the measured ones."}, "notes": ["Local fields, which are strong in a molecule or a molecular ion, would lower the index most along its bonds, and can halve the birefringence, though they hardly changed a carbonate's.", "The onsets rest on HSE06's gap, which is too narrow in such crystals, and leave out excitons, which lower a real edge and so take back much of that error, or reverse it. In our two tests, that gap lay 0.3 and 0.4 eV above the measured edge of absorption.", "Coordinates of k are in the reciprocal axes of the conventional cell.", "The remaining notes are on the crystal's structure and ground state.", "In a crystal of molecules, the gap in r²SCAN+rVV10 was typically 35 to 45% narrower than by G₀W₀ in our tests."], "values": {"refractive_index_at_long_wavelengths": 1.74, "electronic_permittivity": 3.04, "refractive_index_at_589_nm": 1.78, "refractive_index_at_589_nm_by_polarisation": {"at 5° from c": 1.7, "along b": 1.81, "nearly perpendicular to the bc plane": 1.82}, "birefringence_at_long_wavelengths": 0.116, "birefringence_at_589_nm": 0.126, "abbe_number": 30, "onset_of_direct_absorption_at_1_per_μm_eV": 5.0, "onset_above_band_gap_eV": 0.14, "onset_of_direct_absorption_at_10_per_μm_eV": 5.1, "direct_absorption_at_589_nm_per_μm": 0, "efficiency_of_an_ideal_solar_cell_0.5_μm_thick_by_direct_absorption_percent": 0.0}, "structure": {"cell": {"a": 5.216, "b": 9.343, "c": 8.181, "beta": 106.14}, "sites": [["C", "2a", 0.1825, 0, 0.3515], ["C", "2a", 0.2935, 0.8146, 0.9143], ["H", "2a", 0.1659, 0.518, 0.2117], ["H", "2a", 0.4867, 0.271, 0.4945], ["O", "2a", 0.0324, 0.2871, 0.6849], ["O", "2a", 0.2413, 0.4726, 0.8195], ["O", "2a", 0.3552, 0.1617, 0.0166], ["O", "2a", 0.3849, 0.6735, 0.1498], ["N", "2a", -0.0036, 0.9523, 0.8087], ["N", "2a", 0.0477, 0.4132, 0.7246], ["N", "2a", 0.0801, 0.8725, 0.9445], ["N", "2a", 0.1453, 0.9465, 0.7018], ["N", "2a", 0.1747, 0.141, 0.3605], ["N", "2a", 0.3391, 0.8575, 0.7689], ["N", "2a", 0.4188, 0.944, 0.434], ["N", "2a", 0.4181, 0.1677, 0.4538], ["N", "2a", 0.431, 0.5534, 0.5007], ["N", "2a", 0.4545, 0.709, 0.0242]], "relaxed_in": "r²SCAN+rVV10", "starting_structure": "a measured one from the Crystallography Open Database"}, "ground_state": {"method": "r²SCAN+rVV10", "program": "dft", "energy_above_hull_meV_per_atom": 677, "magnetic_order": "none"}, "notes_on_the_results": {"notes": ["Every transition is moved up by 1.42 eV, which makes the least direct gap 4.91 eV, as in HSE06. The band gap in HSE06 is 4.86 eV, and without phonons nothing is absorbed between the two.", "The transition across r²SCAN+rVV10's least direct gap, at the zone-boundary point k = (0.5, 0, 0), is forbidden or nearly so: its Kane energy 2|p|²/m is under 0.01 eV. The first transition at that point whose mean Kane energy is 1 eV or more lies 0.73 eV higher.", "The polarisations' onsets lie close together: their spread, from where one reaches 1 per μm to where all do, is 0.07 eV.", "Up to 12 eV, the mean ε₂, smoothed by 0.1 eV, has 5 peaks, of which the lowest in energy and the most prominent are 5.4 at 5.9 eV, 2.9 at 7.6 eV, 2.1 at 8.5 eV and 1.9 at 10.7 eV."]}, "run_times": {"this_property": ["HSE06 single point with band energies (36 atoms, 12 k-points, bands at 8 k-points): 25 s on 16 vCPUs (AMD EPYC).", "r²SCAN+rVV10 single point with independent-particle optics (36 atoms, 48 k-points, 24-point k-mesh for the optics, 175 bands, k·p interpolation between the k-points): 28 s on 16 vCPUs (AMD EPYC).", "r²SCAN+rVV10 single point with independent-particle optics (36 atoms, 48 k-points, 1 k-point for the optics, 52 empty bands): 24 s on 16 vCPUs (AMD EPYC).", "Together these used 21 vCPU-minutes."]}}